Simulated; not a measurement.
{"formula": "C10H18N4O4S3", "space_group": "P-1", "property": "band gap", "method": {"name": "HSE06, without phonons or spin–orbit coupling, but for the values that name the coupling", "program": "dft", "known_error": "In our tests on crystals of molecules or rare-gas atoms, HSE06's gap was 2 to 4.6 eV narrower than our G₀W₀'s and 3.8 narrower than one measured band gap, though 0.3 above one edge of absorption."}, "notes": ["HSE06's band edges were sought on its k-mesh, at points where the ground state's bands lie at or near their edges, and where its own levels pointed to a narrower gap. So a place that symmetry doesn't fix is usually taken from those bands, and is only rough.", "Coordinates of k are in the reciprocal axes of the conventional cell."], "values": {"band_gap_eV": 4.99, "gap_type": "indirect", "valence_top_at": "Γ", "conduction_bottom_at": "zone-boundary point k = (0, 0.5, 0)", "least_direct_gap_eV": 5.04, "least_direct_gap_at": "near k = (0, 0.33, 0)", "band_gap_with_spin_orbit_eV": 4.99}, "structure": {"cell": {"a": 5.627, "b": 11.078, "c": 13.908, "alpha": 113.97, "beta": 102.62, "gamma": 89.79}, "sites": [["C", "2i", 0.017, 0.1583, 0.4896], ["C", "2i", 0.1508, 0.334, 0.9902], ["C", "2i", 0.1296, 0.9317, 0.734], ["C", "2i", 0.2399, 0.4202, 0.3732], ["C", "2i", 0.1804, 0.8984, 0.055], ["C", "2i", 0.239, 0.0919, 0.463], ["C", "2i", 0.2124, 0.7805, 0.9586], ["C", "2i", 0.2699, 0.7259, 0.3063], ["C", "2i", 0.4493, 0.3087, 0.2321], ["C", "2i", 0.4513, 0.3512, 0.8103], ["H", "2i", -0.0378, 0.8895, 0.7403], ["H", "2i", 0.0453, 0.304, 0.9074], ["H", "2i", 0.0586, 0.4013, 0.3188], ["H", "2i", -0.0093, 0.9224, 0.044], ["H", "2i", 0.1121, 0.0323, 0.7401], ["H", "2i", 0.1903, -0.0072, 0.3979], ["H", "2i", 0.2643, 0.4261, 0.0159], ["H", "2i", 0.2679, 0.2581, -0.0028], ["H", "2i", 0.2687, 0.3415, 0.4013], ["H", "2i", 0.2545, 0.5157, 0.4418], ["H", "2i", 0.2253, 0.8787, 0.1275], ["H", "2i", 0.3471, 0.1489, 0.4367], ["H", "2i", 0.2808, 0.9312, 0.798], ["H", "2i", 0.2983, 0.9836, 0.0671], ["H", "2i", 0.3498, 0.0848, 0.5351], ["H", "2i", 0.3375, 0.2582, 0.7821], ["H", "2i", 0.3401, 0.4336, 0.8352], ["H", "2i", 0.3992, 0.6402, 0.1217], ["O", "2i", 0.1831, 0.7911, 0.2573], ["O", "2i", 0.2023, 0.7246, 0.3934], ["O", "2i", 0.3339, 0.2053, 0.2098], ["O", "2i", 0.3867, 0.675, 0.8216], ["N", "2i", 0.0135, 0.2063, 0.5905], ["N", "2i", 0.4296, 0.4257, 0.3169], ["N", "2i", 0.3716, 0.798, 0.9106], ["N", "2i", 0.4505, 0.6442, 0.2777], ["S", "2i", 0.0461, 0.6274, 0.9167], ["S", "2i", 0.2157, 0.8285, 0.6102], ["S", "2i", 0.3983, 0.4315, 0.6458]], "relaxed_in": "r²SCAN+rVV10", "starting_structure": "a measured one from the Crystallography Open Database"}, "ground_state": {"method": "r²SCAN+rVV10", "program": "dft", "energy_above_hull_meV_per_atom": 290, "band_gap_eV": 3.99, "magnetic_order": "none"}, "notes_on_the_results": {"notes": ["Spin–orbit coupling doesn't change the gap in r²SCAN on this structure, and so is taken not to change HSE06's.", "The remaining notes are on the crystal's structure and ground state.", "Its volume ends 7% smaller than in the measured structure from which it began. The calculation leaves out thermal and zero-point expansion."]}, "run_times": {"this_property": ["HSE06 single point with band energies (78 atoms, 12 k-points, bands at 7 k-points): 58 s on 32 vCPUs (Intel Xeon).", "r²SCAN single point, 2 runs (78 atoms): 25 s (16 k-points) and 64 s (63 k-points) on 16 vCPUs (Intel Xeon).", "r²SCAN single point with band energies, 2 runs (78 atoms, 16 k-points): 37 s (bands at 52 k-points) and 74 s (bands at 86 k-points) on 16 vCPUs (Intel Xeon).", "r²SCAN+SOC single point with band energies (78 atoms, 16 k-points, with a search for the band edges over many further k-points): 38 s on 16 vCPUs (Intel Xeon).", "Together these used 94 vCPU-minutes.", "Of these, the runs added for a study of the band edges with spin–orbit coupling (methods run: r²SCAN, r²SCAN+SOC) used 63 vCPU-minutes.", "A calculation may also rest on runs that weren't added for it."]}}